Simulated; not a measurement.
{"formula": "Ba4LaCrTi4O15", "space_group": "Cmmm", "property": "relaxed structure and formation energy", "method": {"name": "r²SCAN+U (U = 1 eV on Cr and 1.4 eV on Ti)", "program": "dft", "known_error": "On oxides and halides with a U in our tests, it missed measured formation enthalpies by 0.03 eV per atom and volumes by 1% on average. Its competing phases and elements may have used any of our builds. Put on one zero, their energies agreed within 0.13 meV per atom in nine of ten, but about one magnetic run in fifty ended in another state."}, "notes": ["A learned potential took the relaxation's first steps, and DFT finished it. No distortion of lower symmetry was looked for, except any that an order of spins or orbitals brings, so the crystal may be unstable against one.", "The hull is built from a list of measured and predicted phases of these elements, in the same method. Most of those were relaxed by a learned potential and then loosely by DFT, which in a few left the potential's cell as it was.", "The energies of the metals with a U, and of O₂, F₂ and Cl₂, each have a shift that is fitted to measured formation enthalpies.", "A label such as Ba1 counts that element's sites, in the structure's order.", "The formation energy is relative to bcc Ba, double hcp La, Cr's fitted energy, Ti's fitted energy and O₂'s fitted energy.", "Our list of phases has no other structure of this formula, so none was compared.", "In our tests on oxides, the gap in r²SCAN with a U missed measured ones by 0.5 eV on average, and was about as often too wide as too narrow.", "r²SCAN+U can choose the wrong magnetic order, or give one to a crystal that really has none."], "structure": {"cell": {"a": 5.635, "b": 28.023, "c": 3.975}, "sites": [["Ba", "4i", 0, 0.1996, 0], ["Ba", "4i", 0, 0.4019, 0], ["La", "2a", 0, 0, 0], ["Cr", "2c", 0.5, 0, 0.5], ["Ti", "4j", 0, 0.098, 0.5], ["Ti", "4j", 0, 0.3006, 0.5], ["O", "2b", 0.5, 0, 0], ["O", "4f", 0.25, 0.25, 0.5], ["O", "4i", 0, 0.0958, 0], ["O", "4i", 0, 0.3004, 0], ["O", "8q", 0.2359, 0.0477, 0.5], ["O", "8q", 0.2496, 0.3511, 0.5]], "relaxed_in": "r²SCAN+U (U = 1 eV on Cr and 1.4 eV on Ti)", "before_relaxation": {"source": "a calculated one from the Alexandria database", "space_group": "Cmmm", "cell": {"a": 5.694, "b": 28.273, "c": 4.018}, "sites": [["Ba", "4i", 0, 0.1995, 0], ["Ba", "4i", 0, 0.4016, 0], ["La", "2a", 0, 0, 0], ["Cr", "2c", 0.5, 0, 0.5], ["Ti", "4j", 0, 0.0979, 0.5], ["Ti", "4j", 0, 0.3006, 0.5], ["O", "2b", 0.5, 0, 0], ["O", "4f", 0.25, 0.25, 0.5], ["O", "4i", 0, 0.0956, 0], ["O", "4i", 0, 0.3004, 0], ["O", "8q", 0.2343, 0.0477, 0.5], ["O", "8q", 0.2495, 0.3511, 0.5]]}}, "values": {"formation_energy_eV_per_atom": -3.361, "energy_above_hull_meV_per_atom": 8, "band_gap_eV": 1.86, "density_g_per_cm3": 6.2, "volume_Å3_per_atom": 12.56, "magnetic_order": "antiferromagnetic", "kind_of_order_is_decided_in_this_method": true, "net_moment_μB_per_formula_unit": 0.0, "dimensions_of_bonding": 3, "is_polar": false, "nearest_neighbours_Å": {"Ti–O": 1.94, "Cr–O": 1.99, "La–O": 2.68, "Ba–O": 2.75}, "neighbours": {"Ba1 and Ba2": "12 O at 2.75 to 2.91 Å [BaO₁₂ cuboctahedron]", "La": "12 O (2 at 2.68, 8 at 2.74 and 2 at 2.82 Å) [LaO₁₂ cuboctahedron]", "Cr": "6 O (2 at 1.99 and 4 at 2.00 Å) [CrO₆ octahedron, angles 84 to 96°]", "Ti1 and Ti2": "6 O at 1.94 to 2.01 Å [TiO₆ octahedron]", "O1": "2 Cr at 1.99 Å (180° apart), 2 Ba at 2.75 Å and 2 La at 2.82 Å", "O2, O4 and O6": "2 Ti at 1.99 to 2.01 Å (180° apart) and 4 Ba at 2.82 to 2.84 Å", "O3": "2 Ti at 1.99 Å (176° apart), 1 La at 2.68 Å and 3 Ba (2 at 2.82 and 1 at 2.91 Å)", "O5": "1 Ti at 1.94 Å, 1 Cr at 2.00 Å (Ti–O–Cr 175°), 2 La at 2.74 Å and 2 Ba at 2.86 Å"}, "shortest_distances_of_other_pairs_Å": {"La–Ti": 3.39, "Ba–Cr": 3.39, "Ba–Ti": 3.45, "La–Cr": 3.45, "Cr–Ti": 3.94, "Ba–La": 3.94, "Ba–Ba": 3.98, "La–La": 3.98, "Cr–Cr": 3.98, "Ti–Ti": 3.98}, "lowest_mixture_of_other_formulas": [{"formula": "BaTiO3", "space_group": "R3m", "share_of_atoms": 0.8, "formation_energy_eV_per_atom": -3.412, "structure_is_from": "the Materials Project"}, {"formula": "LaCrO3", "space_group": "Pnma", "share_of_atoms": 0.2, "formation_energy_eV_per_atom": -3.199, "structure_is_from": "the Materials Project"}], "energy_above_that_mixture_meV_per_atom": 8}, "notes_on_the_results": {"notes": ["Through its 12 O, Ba1 shares faces with 6 Ba and 8 Ti, and corners with 11 Ba and 1 La. Through its 12 O, Ba2 shares faces with 4 Ba, 2 La, 2 Cr and 6 Ti, and corners with 8 Ba and 4 La. Through its 12 O, La shares faces with 4 Ba, 2 La, 4 Cr and 4 Ti, and corners with 10 Ba and 2 La. Through its 6 O, Cr shares faces with 4 Ba and 4 La, and corners with 2 Cr (Cr–O–Cr 180°) and 4 Ti. Through its 6 O, Ti1 shares faces with 6 Ba and 2 La, and corners with 2 Cr and 4 Ti (Ti–O–Ti 176 to 180°). Through its 6 O, Ti2 shares faces with 8 Ba, and corners with 6 Ti (Ti–O–Ti 180°).", "Occupations of the d shells' natural orbitals, out of 1 for each spin, with U = 1 eV on Cr and 1.4 eV on Ti: Cr, majority 0.98, 0.97 × 2, 0.31, 0.29 and minority 0.24, 0.23, 0.12, 0.11, 0.10; Ti1, 0.29, 0.28, 0.19, 0.18 × 2 in both spins; Ti2, 0.29 × 2, 0.18 × 3 in both spins.", "Whether the band gap is direct is left open, since the calculated cell, of 50 atoms, is nearly 10 copies of a smaller one, whose bands it folds together."]}, "run_times": {"relaxation_and_ground_state": ["The learned potential PET-OMat, first guess at the structure, which DFT may not use (25 atoms): 18 s on 4 vCPUs (AMD EPYC).", "r²SCAN+U single point, 5 runs (25 atoms): from 14 s (30 k-points, light settings) to 30 s (30 k-points, spin-polarised) on 4 vCPUs (AMD EPYC), summing to 2.0 min.", "r²SCAN+U single point, 9 runs (spin-polarised): from 14 s (25 atoms, 60 k-points, light settings) to 54 s (50 atoms, 72 k-points) on 16 vCPUs (AMD EPYC), summing to 4.2 min.", "r²SCAN+U relaxation, 2 runs (spin-polarised, 6 steps): 24 s (25 atoms, 30 k-points) and 2.6 min (50 atoms, 72 k-points) on 16 vCPUs (AMD EPYC).", "r²SCAN+U single point with band energies, 2 runs (50 atoms, 72 k-points, spin-polarised): 1.8 min (bands at 40 k-points) and 2.0 min (bands at 52 k-points) on 16 vCPUs (AMD EPYC).", "Together these used 3.1 vCPU-hours."]}}